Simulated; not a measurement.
{"film": "amorphous La₂Si₂O₇", "guest": "Au", "charge": "+1", "method": "Plane-wave PAW DFT in our DFT code, at Γ, in fixed periodic cells with one added atom of the guest. Many starts were proposed by a learned potential, and r²SCAN found every structure here, with a cutoff of 330 eV, coarse grids and a held total spin. Energies are single points at those structures, with a free spin and the program's search for lower electronic states, in r²SCAN, r²SCAN+rVV10 and PBEsol at 570 eV, and in HSE06 and DD-PBE0 at 510 eV. (The cutoffs are smooth, and the program's warnings quote their upper ends, 10% higher.) Another method may prefer another site, spin or path than r²SCAN's. DD-PBE0 is PBE0 with 1/ε∞ of exact exchange, here 0.31. A full shell with a wide gap was tested for a magnetic state only in r²SCAN. There is no spin–orbit coupling, and no thermal or zero-point term. A cell's highest filled and lowest empty Kohn–Sham levels are given where they lie at the guest, shifted for its images, which can put them outside the gap.", "cells": "The film is modelled by 6 periodic cells, with no surface, which were chosen from 8 for a low energy, a wide gap and few dangling bonds. First the learned potential PET-MAD-S 1.6 quenched them from the melt at a median rate of about 70 K/ps, with springs to keep hot anions from pairing. r²SCAN, in an earlier build of our DFT code, then aged each by keeping whichever of over 100 local disturbances lowered it, and r²SCAN+rVV10 relaxed it to zero stress. This record uses 2 of them.", "check_against_measurements": "This film and charge haven't been checked. In the method's main check, which it missed, singly charged ions' barriers in SiO₂ and As₂Se₃ were about a quarter too low. Six looser comparisons were from 56% too low to 31% too high, and four disputed or doubtful measurements were missed by factors of 2 to 9.", "known_errors": "Cells' barriers scatter by a median 21% of their mean. A missed chain leaves a barrier too high, and a missed site too low. Searched twice as hard from another seed, 11 barriers under 2.8 eV moved by a mean of 7% (37% at worst). Higher ones are usually too high: 11 moved by a mean of 12% (39% at worst), mostly downwards. The RPA, at r²SCAN's structures, differed from 113 full shells' barriers by a mean of 4%, and VASP's r²SCAN from 14 barriers by 1%. In cells four times as large, 9 barriers at charge +1 moved by a mean of 1.4%, and 3 other saddles weren't found again. Real films have rarer and deeper traps, and other defects, than a few small cells do.", "film_alone": {"atoms_in_a_cell": {"La": 20, "O": 70, "Si": 20}, "density_g_per_cm3": 4.71, "r²SCAN_permittivity_at_Γ_as_a_median_of_three_cells": {"static": 13.55, "optical": 3.24}, "gap_at_Γ_eV": {"r²SCAN": 4.78, "r²SCAN+rVV10": 4.72, "PBEsol": 4.19, "HSE06": 6.01, "DD-PBE0": 7.32}}, "definitions": "A cell's barrier is the highest top on the lowest chain of hops found that takes the guest from its lowest site to a site at least 10 Å away, and counts from the lowest site. The search, in r²SCAN, pulled the guest from the low sites in many directions, ran elastic bands between some of them, converged the saddles that mattered, and relaxed to both sides of each. The other methods were run only at the first site and r²SCAN's one or two highest tops, so they can miss their own highest. It's that atom's own barrier, with no field and no other defect. The charge is the whole cell's, and the barrier has no correction for its images. The film's strain energy is that of its atoms as they stand, with the guest taken away, over the untouched film. Its lasting change compares the last site with the first, each emptied and relaxed. Two of the film's atoms count as bonded up to 0.33 Å over their covalent radii's sum, unless both are Si, Ge, B or P and they share two or more N, O or C neighbours. A bond is listed as broken or made only if their distance also changes by over 0.5 Å, and a metal's contacts with metals, Si or Ge aren't listed.", "this_charge's_mean_energy_over_the_stablest_at_mid-gap_eV": {"r²SCAN": 0.0, "HSE06": 0.0}, "mean_barrier_eV": {"r²SCAN": 2.47, "r²SCAN+rVV10": 2.49, "PBEsol": 2.03, "HSE06": 2.36, "DD-PBE0": 2.37}, "methods_spread_percent_of_r²SCAN's": 19, "methods_agree_on_the_cells'_order": true, "rates": {"about": "log₁₀ of the rate a second of such a move, from each method's mean barrier, with an assumed prefactor of 10¹³ a second, no field, and the film and the charge unchanged. An error of 0.2 eV is 1.5 powers of ten at 400 °C.", "100 °C": {"r²SCAN": -20.4, "r²SCAN+rVV10": -20.6, "PBEsol": -14.4, "HSE06": -18.9, "DD-PBE0": -19.0, "r²SCAN's_slowest_and_fastest_cells": [-23.2, -17.6]}, "400 °C": {"r²SCAN": -5.5, "r²SCAN+rVV10": -5.6, "PBEsol": -2.2, "HSE06": -4.7, "DD-PBE0": -4.7, "r²SCAN's_slowest_and_fastest_cells": [-7.1, -4.0]}}, "by_cell": {"cell 1": {"search": "4 paths that a learned potential proposed, 1000 pulls (13 of them drawing together atoms of the film that had lost a bond) and 26 bands met 338 sites and 72 converged saddles, in 32,422 force calls, of which the last 3,902 gained little or nothing. It had gone on from a lower site that was found after it first ended.", "barrier_eV": {"r²SCAN+rVV10": 2.69, "PBEsol": 2.15, "HSE06": 2.6, "DD-PBE0": 2.61}, "r²SCAN": {"lowest_site": {"film's_bonds_changed": {"broken": {"La–O": 42, "Si–O": 1}, "made": {"La–O": 41, "Si–O": 1}}, "neighbours_Å": "O 2.03, O 2.05, O 2.58, La 3.64", "guest's_Bader_charge_e": 0.42, "cell's_moment_μB": 0, "highest_filled_level": {"over_the_film's_valence_edge_eV": 0.24, "share_on_the_guest": 0.46}, "lowest_empty_level": {"over_the_film's_valence_edge_eV": 4.02, "share_on_the_guest": 0.34}, "film's_strain_energy_eV": -0.1, "atoms_within_3.6_Å_of_the_guest_xyz": "O -1.52 1.11 0.75; O 1.31 -1.55 -0.28; O -0.04 -1.19 2.29; Si -2.87 0.17 0.73; Si 0.40 -2.93 -0.52; O -0.80 -2.54 -1.52; O -2.80 -1.46 0.80; O 2.78 0.24 1.69"}, "highest_top": {"distance_from_the_lowest_site_Å": 4.6, "film's_bonds_changed_since_then": {"broken": {"La–O": 4}, "made": {"La–O": 3}}, "neighbours_Å": "O 2.07, O 2.36, O 2.37, O 2.50, La 2.84", "guest's_Bader_charge_e": 0.43, "cell's_moment_μB": 0, "highest_filled_level": {"over_the_film's_valence_edge_eV": 0.58, "share_on_the_guest": 0.42}, "lowest_empty_level": {"over_the_film's_valence_edge_eV": 3.73, "share_on_the_guest": 0.38}, "film's_strain_energy_eV": 1.75, "atoms_within_3.6_Å_of_the_guest_xyz": "O -1.89 0.02 0.86; O -0.73 -1.59 -1.59; O 1.80 -1.37 -0.72; O 1.53 1.86 -0.69; Si 0.86 -1.92 -1.91; La 1.82 1.51 1.58; Si -1.77 1.17 2.00; O -0.40 1.05 2.86; Si -2.36 -1.85 -1.61; O -2.09 2.53 1.17; La -0.20 3.48 -0.74"}, "hops": [{"top_eV": 1.79, "neighbours_at_the_top_Å": "O 2.07, La 3.44, La 3.45", "next_site_eV": 0.29, "neighbours_there_Å": "O 2.01, O 2.03, O 2.61", "guest_moves_Å": 2.7, "film's_largest_move_Å": 0.6}, {"neighbours_at_the_top_Å": "O 2.07, O 2.36, O 2.37, O 2.50, La 2.84", "next_site_eV": 1.5, "neighbours_there_Å": "O 2.16, O 2.16, La 2.81", "guest_moves_Å": 4.8, "film's_largest_move_Å": 0.7, "lesser_sites_passed": 3}, {"top_eV": 2.21, "neighbours_at_the_top_Å": "O 2.08, O 2.45, O 2.49, La 2.98", "next_site_eV": 1.47, "neighbours_there_Å": "O 2.08, O 2.09, La 3.32, La 3.48", "guest_moves_Å": 2.8, "film's_largest_move_Å": 0.4, "lesser_sites_passed": 2}, {"top_eV": 1.78, "neighbours_at_the_top_Å": "O 2.10, O 2.27, O 2.55, La 3.03, La 3.17", "next_site_eV": 1.66, "neighbours_there_Å": "O 2.04, O 2.10, La 2.92", "guest_moves_Å": 0.9, "film's_largest_move_Å": 0.6}], "film's_bonds_changed_at_the_end": {"broken": {"La–O": 1}, "made": {"La–O": 2}}, "lasting_change_in_the_film_eV": 0.0}}, "cell 2": {"search": "5 paths that a learned potential proposed, 281 pulls and 18 bands met 137 sites and 34 converged saddles, in 10,156 force calls, of which the last 4,026 gained little or nothing.", "barrier_eV": {"r²SCAN": 2.27, "r²SCAN+rVV10": 2.3, "PBEsol": 1.91, "HSE06": 2.11, "DD-PBE0": 2.13}, "r²SCAN": {"lowest_site": {"film's_bonds_changed": {"broken": {"La–O": 7}, "made": {"La–O": 5}}, "neighbours_Å": "O 1.97, O 2.05", "guest's_Bader_charge_e": 0.35, "cell's_moment_μB": 0, "film's_strain_energy_eV": 0.87, "atoms_within_3.6_Å_of_the_guest_xyz": "O -0.11 1.26 -1.52; O 0.04 -1.13 1.71; O 0.70 -2.66 -0.72; Si 1.27 -0.52 2.55; O 1.07 1.14 2.60; O -2.18 1.42 1.59; O -2.69 -1.20 1.08; La -2.27 2.10 -0.71; La -1.16 -3.01 0.69; O -0.41 3.26 0.42; La 1.75 2.81 -0.54; O 3.12 0.62 -1.22; La -0.16 0.04 -3.49; O 2.67 -1.04 2.03; La 3.07 -1.72 -0.57; Si -2.91 0.05 2.10"}, "highest_top": {"distance_from_the_lowest_site_Å": 3.2, "film's_bonds_changed_since_then": {"broken": {"La–O": 8}, "made": {"La–O": 8}}, "neighbours_Å": "O 2.05, O 2.27, O 2.46, La 2.86", "guest's_Bader_charge_e": 0.34, "cell's_moment_μB": 0, "highest_filled_level": {"over_the_film's_valence_edge_eV": 0.44, "share_on_the_guest": 0.38}, "lowest_empty_level": {"over_the_film's_valence_edge_eV": 3.67, "share_on_the_guest": 0.32}, "film's_strain_energy_eV": 2.17, "atoms_within_3.6_Å_of_the_guest_xyz": "O -1.05 -1.53 0.87; O 1.86 -0.29 -1.27; O 1.25 2.11 -0.06; La 1.37 1.16 2.23; O -1.62 0.55 -2.32; O 2.44 -1.05 1.24; La -1.37 -2.27 -1.34; Si 3.01 -0.90 -0.28; O -1.09 1.33 2.73; Si -2.89 0.68 -1.34; La -2.78 -0.21 1.70; O -2.80 1.69 -0.06; La 0.89 1.07 -2.97; O -3.16 -0.82 -0.73"}, "hops": [{"top_eV": 1.59, "neighbours_at_the_top_Å": "O 2.04, O 2.40, O 2.54, La 2.88, La 2.93", "next_site_eV": 0.08, "neighbours_there_Å": "O 1.96, O 2.05, La 3.48", "guest_moves_Å": 0.2, "film's_largest_move_Å": 1.6, "lesser_sites_passed": 4}, {"top_eV": 1.51, "neighbours_at_the_top_Å": "O 2.00, O 2.48, La 3.14", "next_site_eV": 0.48, "neighbours_there_Å": "O 1.96, O 2.07", "guest_moves_Å": 1.2, "film's_largest_move_Å": 1.8, "lesser_sites_passed": 1}, {"top_eV": 2.27, "neighbours_at_the_top_Å": "O 2.05, O 2.27, O 2.46, La 2.86", "next_site_eV": 1.66, "neighbours_there_Å": "O 2.00, O 2.09, La 2.96", "guest_moves_Å": 5.1, "film's_largest_move_Å": 1.7, "lesser_sites_passed": 4}, {"top_eV": 2.02, "neighbours_at_the_top_Å": "O 2.02, O 2.24, O 2.44", "next_site_eV": 0.63, "neighbours_there_Å": "O 1.96, O 1.98", "guest_moves_Å": 3.5, "film's_largest_move_Å": 1.2, "lesser_sites_passed": 3}, {"top_eV": 1.22, "neighbours_at_the_top_Å": "O 2.03, O 2.23, O 2.44, La 3.26", "next_site_eV": 0.77, "neighbours_there_Å": "O 2.01, O 2.03, La 3.46", "guest_moves_Å": 0.9, "film's_largest_move_Å": 1.6, "lesser_sites_passed": 4}, {"top_eV": 1.61, "neighbours_at_the_top_Å": "O 2.10, O 2.17, O 2.45, La 3.05, La 3.09", "next_site_eV": 1.2, "neighbours_there_Å": "O 2.01, O 2.02, La 3.05", "guest_moves_Å": 1.7, "film's_largest_move_Å": 1.2}], "film's_bonds_changed_at_the_end": {"broken": {"La–O": 10}, "made": {"La–O": 8}}, "lasting_change_in_the_film_eV": 0.11}}}, "run_times": ["further relaxations at one charge, in r²SCAN at the searches' cutoff, in our DFT code, 2 runs (111 atoms): 72 to 77 s each on one H100.", "a stretch of the search for hops, in r²SCAN at the searches' cutoff, in our DFT code, 5 runs (111 atoms): 383 to 2,907 s each on one H100.", "bands that could complete a lower chain, in r²SCAN at the searches' cutoff, in our DFT code, 3 runs (111 atoms): 43 to 65 s each on one H100.", "relaxations of the film with the guest taken out, in r²SCAN at the searches' cutoff, in our DFT code, 3 runs (110 atoms): 327 to 441 s each on 4 vCPUs (AMD EPYC 9755).", "single points in r²SCAN, with the search for lower states, in our DFT code, 9 runs (110 to 111 atoms): 74 to 793 s each on 8 vCPUs (AMD EPYC 9755).", "searches for saddles and their ends with a learned potential, and not DFT, 4 runs (111 atoms): 192 to 384 s each on one shared H100.", "saddles from proposed paths, in r²SCAN at the searches' cutoff, in our DFT code, 2 runs (111 atoms): 95 to 111 s each on one H100.", "single points in r²SCAN, then r²SCAN+rVV10, then PBEsol, with the search for lower states, in our DFT code, 4 runs (111 atoms): 146 to 245 s each on 8 vCPUs (AMD EPYC 9755).", "single points in HSE06, then DD-PBE0, with the search for lower states, in our DFT code, 4 runs (111 atoms): 20 to 24 s each on one H100."]}